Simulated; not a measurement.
{"formula": "LiTlFeCl5", "space_group": "C2/c", "property": "effective masses", "method": {"name": "r²SCAN+U+rVV10 without spin–orbit coupling or phonons, as the bare bands' conductivity masses, averaged over each edge's carriers at 300 K", "program": "The DFT code and BoltzTraP2 26.3.1"}, "notes": ["A carrier's mass is the harmonic mean over directions.", "The distance to the next band is the least at one k-point, among the states within 0.1 eV of the edge.", "The masses are averaged over magnetic domains.", "Spin–orbit coupling on its heavy atoms can change the masses markedly.", "The moments are held in their order, which a real crystal may have lost at 300 K. Another order, even of nearly the same energy, can halve or double a heavy mass.", "Values are capped at 50 mₑ. A heavier mass is only rough, and the interpolation's noise can make it far too light.", "These masses can depend strongly on the U, and with the same U two codes differed by a quarter in one of our tests. Real carriers in such a crystal may hop as small polarons, which are left out.", "The remaining notes are on the crystal's structure and ground state.", "In our tests on five chlorides and bromides, the gap in r²SCAN with a U was up to 1.5 eV too narrow.", "r²SCAN+U+rVV10 can choose the wrong magnetic order, or give one to a crystal that really has none."], "caution": "Some of these results are doubtful; see the notes after them.", "structure": {"cell": {"a": 8.917, "b": 11.572, "c": 8.653, "beta": 110.11}, "sites": [["Li", "4a", 0, 0, 0], ["Tl", "4e", 0, 0.3213, 0.25], ["Fe", "4e", 0, 0.6775, 0.25], ["Cl", "4e", 0, 0.0674, 0.25], ["Cl", "8f", 0.1226, 0.2107, 0.6227], ["Cl", "8f", 0.1721, 0.4274, 0.9437]], "relaxed_in": "r²SCAN+U+rVV10 (U = 2.5 eV on Fe)", "starting_structure": "a calculated one from the Alexandria database"}, "values": {"electron_mass_mₑ": "over 50", "electron_masses_by_direction_mₑ": {"along b": "over 50", "at 12° from [101]": "over 50", "at 14° from [10−1]": "over 50"}, "electron_density_of_states_mass_mₑ": 30, "effective_density_of_conduction_states_at_300_K_per_cm3": 4.2e+21, "distance_to_the_next_conduction_band_of_its_spin_eV": 0.0, "hole_mass_mₑ": 5.3, "hole_masses_by_direction_mₑ": {"along b": 3.6, "at 10° from [101]": 5.0, "at 8° from [10−1]": 12}, "hole_density_of_states_mass_mₑ": 4.3, "effective_density_of_valence_states_at_300_K_per_cm3": 2.2e+20, "distance_to_the_next_valence_band_of_its_spin_eV": 0.01}, "ground_state": {"method": "r²SCAN+U+rVV10", "program": "dft", "energy_above_hull_meV_per_atom": 44, "magnetic_order": "antiferromagnetic"}, "notes_on_the_results": {"notes": ["Electrons: 96 mₑ along b, 100 at 12° from [101] and 220 at 14° from [10−1], with a harmonic mean of 120. Their density-of-states mass, with all bands and valleys, is 30.3 mₑ. At the edge's own wavevector, the next band of its spin lies 0.01 eV higher. Among the states within 0.1 eV of the edge, that vertical distance falls to zero.", "The magnetic cell is twice as large as the crystal's primitive cell. That folds the bands, so the next band can be the same one, brought from another wavevector.", "The interpolation failed our checks on a uniform k-mesh of 72 points, so these masses are from one of 180, with any finer points near the band edges."], "on_the_method": {"known_error": "We have no test on magnets or on bands as narrow as its electrons' and holes', whose masses depend strongly on the functional and the U, and whose real carriers often hop as small polarons."}}, "run_times": {"this_property": ["r²SCAN+U+rVV10 single point with band energies, 19 runs (32 atoms, 64 k-points, spin-polarised): from 40 s (bands at 1 k-point) to 5.1 min (bands at 160 k-points) on 16 vCPUs, summing to 55 min.", "BoltzTraP2, band interpolation and Boltzmann transport, 2 runs (32 atoms, 36 bands): 10 s (300 irreducible k-points) and 23 s (1,078 irreducible k-points) on 4 vCPUs (AMD EPYC).", "Together these used 15 vCPU-hours."]}}